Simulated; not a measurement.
{"formula": "Ag2P2O5F2", "space_group": "C2/c", "property": "spin–orbit splittings at the band edges", "method": {"name": "r²SCAN with spin–orbit coupling", "program": "dft", "known_error": "In our tests on 11 semiconductors with no atom heavier than tellurium, r²SCAN's split-off energies were typically 5% under the measured ones (in Carrier and Wei, arXiv:cond-mat/0403409), while its gaps are usually too narrow, and its spin splittings have had only one test against measurement (Sakano et al., arXiv:1205.3005)."}, "notes": ["The bands, and so the gap, were made self-consistent with spin–orbit coupling, with no atom moved.", "The crystal has an inversion, which with time reversal keeps every level twofold, so no band's spins are split.", "The remaining notes are on the crystal's structure and ground state.", "r²SCAN+rVV10 puts Cu's and Ag's filled d levels too high, so such a compound's gap is typically 0.8 to 1.5 eV too narrow, and can close."], "structure": {"cell": {"a": 11.863, "b": 7.425, "c": 6.522, "beta": 90.94}, "sites": [["Ag", "8f", 0.1389, 0.1289, 0.3741], ["P", "8f", 0.1043, 0.2924, 0.8688], ["O", "4e", 0, 0.6158, 0.25], ["O", "8f", 0.0628, 0.177, 0.0388], ["O", "8f", 0.1864, 0.2136, 0.7233], ["F", "8f", 0.1559, 0.4684, 0.9595]], "relaxed_in": "r²SCAN+rVV10", "starting_structure": "a guess, made by putting other elements into another crystal's structure, and relaxing or resizing it with learned potentials"}, "values": {"r²SCAN_gap_without_the_coupling_eV": 2.53, "r²SCAN_gap_with_the_coupling_eV": 2.49, "valence_top_at": "Γ", "conduction_bottom_at": "Γ", "valence_spin_splitting_meV": 0, "valence_spin_splitting_coefficient_α_eV_Å": 0, "conduction_spin_splitting_meV": 0, "conduction_spin_splitting_coefficient_α_eV_Å": 0}, "ground_state": {"method": "r²SCAN+rVV10", "program": "dft", "energy_above_hull_meV_per_atom": 2, "magnetic_order": "none"}, "notes_on_the_results": {"notes": ["Without the coupling, neither edge is a threefold level that lies clear of the other bands, so no split-off energy is given."]}, "run_times": {"this_property": ["r²SCAN single point (22 atoms, 30 k-points): 13 s on 4 vCPUs (AMD EPYC).", "r²SCAN single point (22 atoms, 144 k-points): 11 s on 16 vCPUs (AMD EPYC).", "r²SCAN single point with band energies (22 atoms, 30 k-points, bands at 77 k-points): 8 s on 16 vCPUs (AMD EPYC).", "r²SCAN single point with band energies (22 atoms, 30 k-points, bands at 5 k-points): 9 s on 4 vCPUs (AMD EPYC).", "r²SCAN+SOC single point with band energies (22 atoms, 30 k-points, with a search for the band edges over many further k-points): 20 s on 16 vCPUs (AMD EPYC).", "Together these used 12 vCPU-minutes."]}}